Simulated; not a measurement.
{"formula": "NbVPd4", "space_group": "Pmmm", "property": "Bader charges", "method": {"name": "r²SCAN, with Bader's analysis of the density", "program": "our DFT code", "known_error": "In our tests on over 100 crystals, our DFT code's and VASP's mean charges of an element differed by 0.01 e in the median, and by about 0.3 e at most, in perchlorates, where our DFT code's match a calculation with all the electrons."}, "notes": ["A Bader charge is not an oxidation state: in a salt it's usually smaller, and in an alloy it also counts how the atoms share the space.", "Our own script averages the atoms' charges, and gives any maximum of the density on a bond between two like atoms of a non-metal or metalloid to those atoms.", "Electrons between the atoms, as in an electride, count as an atom's unless the density has a maximum there.", "The remaining notes are on the crystal's structure and ground state.", "r²SCAN can give a metal moments that are too large, or that the real one lacks, and can choose the wrong order."], "structure": {"cell": {"a": 2.792, "b": 3.881, "c": 8.33}, "sites": [["Nb", "1a", 0, 0, 0], ["V", "1h", 0.5, 0.5, 0.5], ["Pd", "2q", 0, 0, 0.3382], ["Pd", "2t", 0.5, 0.5, 0.1695]], "relaxed_in": "r²SCAN", "starting_structure": "a calculated one from the Open Quantum Materials Database"}, "values": {"mean_charges_e": {"Nb": 1.25, "V": 1.13, "Pd": -0.6}, "mean_basin_volumes_Å3": {"Nb": 13.2, "V": 10.7, "Pd": 16.6}}, "ground_state": {"method": "r²SCAN", "program": "our DFT code", "energy_above_hull_meV_per_atom": 14, "magnetic_order": "antiferromagnetic"}, "run_times": {"this_property": ["Our DFT code, r²SCAN single point with Bader charges (12 atoms, 486 k-points, spin-polarised): 99 s on 16 vCPUs (Intel Xeon)."]}}